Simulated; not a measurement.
{"formula": "C", "space_group": "P6_3/mmc", "property": "dilute substitutional solute", "of": {"solute": "Mn"}, "method": {"name": "r²SCAN+rVV10 supercell, relaxed in a fixed cell and corrected for its strain", "program": "dft", "known_error": "In pure non-magnetic metals, plain r²SCAN missed 22 measured heats of solution by 0.13 eV on average and up to 0.5, 32 changes of volume by 0.6 Å³ and up to 3.8, with transition metals' the worst, and 18 bindings with a vacancy by 0.07 eV and up to 0.2, and all three heats at saturation were 0.3 to 0.7 eV too high."}, "notes": ["One atom of Mn took the place of one of C in a supercell of 80 atoms that repeats every 9.3 Å, and the atoms were relaxed in the fixed cell. Each of two unlike sites was calculated.", "No site between the atoms was calculated. Each relaxation kept its starting symmetry, so a lower form with less would have been missed. Zero-point motion and the entropy of vibrations are left out.", "An element's sites are numbered in the order in which the structure lists them."], "caution": "Some of these results are doubtful; see the notes after them.", "structure": {"cell": {"a": 2.455, "c": 6.679}, "sites": [["C", "2b", 0, 0, 0.25], ["C", "2c", "1/3", "2/3", 0.25]], "relaxed_in": "r²SCAN+rVV10", "starting_structure": "a measured one from the Crystallography Open Database"}, "values": {"replaces": "C", "site": ["C", "2c", "1/3", "2/3", 0.25], "heat_of_solution_from_its_element_eV": 4.72, "heat_of_solution_at_saturation_eV": 4.87, "change_of_volume_Å3_per_solute_atom": 4.1, "solute_moment_μB": 2.3}, "ground_state": {"method": "r²SCAN+rVV10", "program": "dft", "energy_above_hull_meV_per_atom": 0, "magnetic_order": "none"}, "notes_on_the_results": {"notes": ["Its heat of solution on C2 is 4.72 eV, counted from antiferromagnetic δ-Mn (space group Im-3m, lower in r²SCAN+rVV10 than its usual form). It would be 4.78 eV on C1. At saturation the heat on C2 is 4.87 eV, with a chemical potential, counted from the element at 0 K, of −0.15 eV for Mn, in equilibrium with solid Mn₂C (structure by analogy). The higher that is, the less dissolves.", "Relaxing moves the nearest atoms: 3 C by 0.11 Å outwards on average. By the cell's stress and the host's bulk modulus, each atom of Mn would swell the crystal by 4.1 Å³, or 48% of a mean atom's volume. For the fixed cell's strain, 0.01 eV has been taken off its energy there. The Mn has a moment of 2.31 μB. A real solute's may fluctuate or be screened, which this calculation can't show, and its size and heat depend on it.", "Only the neutral solute was calculated. The host's bands only touch or overlap slightly, so the real crystal may have a gap, and a charged solute may then cost less.", "The remaining notes are on the crystal's structure and ground state.", "The ground state's bands, in r²SCAN+rVV10, touch or overlap only slightly, and that functional can close a real gap."]}, "run_times": {"this_property": ["Choice of a supercell: 2 s on 16 vCPUs (Intel Xeon).", "r²SCAN+rVV10 single point, 7 runs: from 12 s (4 atoms, 4,800 k-points) to 7.7 min (80 atoms, 240 k-points, spin-polarised) on 16 vCPUs (AMD EPYC), summing to 17 min.", "r²SCAN+rVV10 relaxation in a fixed cell, 6 runs (80 atoms, 3×3×3 k-mesh): from 37 s (6 steps) to 1.8 min (spin-polarised, 6 steps) on 16 vCPUs (AMD EPYC), summing to 7.5 min.", "Together these used 6.5 vCPU-hours.", "Its runs, timed or not, include those on the perfect crystal, but not any shared ones behind its elements' energies and its competing phases."]}}